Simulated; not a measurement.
{"formula": "C14H14Cl2CuN2O2", "space_group": "P-1", "property": "Bader charges", "method": {"name": "r²SCAN+rVV10, with Bader's analysis of the density", "program": "our DFT code", "known_error": "In our tests on over 100 crystals, our DFT code's and VASP's mean charges of an element differed by 0.01 e in the median, and by about 0.3 e at most, in perchlorates, where our DFT code's match a calculation with all the electrons."}, "notes": ["Sites are numbered by element in the order of the structure's list, and are given only where an element's atoms differ by 0.05 e or more.", "A Bader charge is not an oxidation state: in a salt it's usually smaller, and in an alloy it also counts how the atoms share the space.", "Our own script averages the atoms' charges, and gives any maximum of the density on a bond between two like atoms of a non-metal or metalloid to those atoms.", "The remaining notes are on the crystal's structure and ground state.", "r²SCAN binds monovalent Cu in oxides too weakly against divalent Cu and the metal, by about 0.1 eV for each Cu atom in our test against measurement. So it makes Cu₂O unstable against CuO and Cu, though the real one is stable. r²SCAN binds monovalent Cu in halides too weakly against divalent Cu and the metal, by 0.3 to 0.5 eV for each Cu atom in our tests against measurement. So it makes the real CuCl, CuBr and CuI unstable, and halides with less Cu too stable.", "Without a U, the gap in r²SCAN+rVV10 of a compound with moments on an open d shell can be several times too narrow.", "r²SCAN+rVV10 can choose the wrong magnetic order, or give one to a crystal that really has none."], "caution": "The crystal's structure or ground state is in some doubt; see the notes after the results.", "values": {"mean_charges_e": {"N": -1.3, "H": 0.1, "Cu": 1.11, "C": 0.27, "O": -1.19, "Cl": -0.67}, "charges_of_unlike_sites_e": {"H1": 0.08, "H2": 0.12, "H3": 0.08, "H4": 0.15, "H5": 0.08, "H6": 0.1, "H7": 0.1, "C1": 0.5, "C2": 1.01, "C3": -0.09, "C4": -0.03, "C5": 0.54, "C6": -0.02, "C7": -0.01}, "mean_basin_volumes_Å3": {"N": 11.6, "H": 5.9, "Cu": 10.0, "C": 10.0, "O": 16.3, "Cl": 32.0}}, "structure": {"cell": {"a": 7.315, "b": 7.236, "c": 7.883, "alpha": 99.33, "beta": 108.28, "gamma": 109.48}, "sites": [["N", "2i", 0.1875, 0.1472, 0.8888], ["H", "2i", 0.1746, 0.6344, 0.4545], ["H", "2i", 0.1601, 0.3322, 0.5213], ["H", "2i", 0.1761, 0.8319, 0.6166], ["H", "2i", 0.3033, 0.6687, 0.0512], ["H", "2i", 0.3993, 0.8754, 0.5544], ["H", "2i", 0.4512, 0.1507, 0.0869], ["H", "2i", 0.4514, 0.5719, 0.337], ["Cu", "1a", 0, 0, 0], ["C", "2i", 0.1045, 0.1973, 0.7341], ["C", "2i", 0.1293, 0.8666, 0.3414], ["C", "2i", 0.228, 0.8014, 0.5033], ["C", "2i", 0.2302, 0.2979, 0.6486], ["C", "2i", 0.394, 0.1946, 0.9619], ["C", "2i", 0.4455, 0.3474, 0.7248], ["C", "2i", 0.4706, 0.7049, 0.1161], ["O", "2i", 0.2328, 0.9687, 0.2677], ["Cl", "2i", 0.0299, 0.3122, 0.1711]], "relaxed_in": "r²SCAN+rVV10", "starting_structure": "a measured one from the Crystallography Open Database"}, "ground_state": {"method": "r²SCAN+rVV10", "program": "our DFT code", "energy_above_hull_meV_per_atom": 233, "magnetic_order": "ferromagnetic", "kind_of_order_is_decided_in_this_method": false}, "notes_on_the_results": {"notes": ["The remaining notes are on the crystal's structure and ground state.", "Its volume ends 6% smaller than in the measured structure from which it began. The calculation leaves out thermal and zero-point expansion.", "The magnetic order is undecided, since the lowest states are too close to rank with confidence. The spins lie 7.2 Å or more apart and hardly couple, so they would be paramagnetic at all but the lowest temperatures."]}, "run_times": {"this_property": ["Our DFT code, r²SCAN+rVV10 single point with Bader charges (35 atoms, 150 k-points, spin-polarised): 49 s on 16 vCPUs (AMD EPYC)."]}}